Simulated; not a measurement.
{"formula": "CdIn4Sb4Se", "space_group": "R3m", "property": "surface energy and work function", "of": {"face": "(1 0 -1 1)", "terminations": ["half a plane of Sb, with In at 0.60 Å and Se at 0.79 Å beneath it as cut", "half a plane of Sb, with In at 0.20 Å, Sb at 0.78 Å and In at 0.98 Å beneath it as cut"]}, "method": {"name": "r²SCAN+rVV10 on a slab", "program": "dft", "known_error": "In our r²SCAN tests, work functions were 0.2 eV too low on average and up to 0.7 (37 faces of 16 crystals), and five elements' mean surface energies within 21% of measurement; compounds' are untested."}, "notes": ["The surface stress is rough: in our test on one face of a metal, it went from 0.8 to 1.9 N/m with the mesh and the thickness.", "The cut leaves half of one plane on each side, and a face that ends in a whole plane can have very different values.", "The cut breaks 7.1 In–Sb (2.80 to 2.83 Å) and 1.2 Cd–Se (2.77 Å) bonds per nm², for the two new faces together.", "The slab's two sides differ, so its energy and stress are their means, and any pair of numbers is in the order of the terminations.", "The slab is bare and stoichiometric. A learned potential (PET-OMat) chose its cut and starting positions, from which r²SCAN+rVV10 relaxed it, with its middle held. A reconstruction may have been missed, and no other thickness was tried.", "The values leave out spin–orbit coupling."], "caution": "Some of these results are doubtful; see the notes after them.", "values": {"mean_surface_energy_J_per_m2": 0.67, "work_function_eV": null, "mean_tensile_surface_stress_averaged_over_directions_N_per_m": 0.6, "outer_atoms_move_out_from_slab_middle_A": [{"Sb": -0.36}, {"Sb": 0.31}]}, "structure": {"cell": {"a": 4.57, "c": 55.59}, "sites": [["Cd", "3a", 0, 0, 0], ["In", "3a", 0, 0, 0.1983], ["In", "3a", 0, 0, 0.3957], ["In", "3a", 0, 0, 0.5997], ["In", "3a", 0, 0, 0.7968], ["Sb", "3a", 0, 0, 0.1473], ["Sb", "3a", 0, 0, 0.5487], ["Sb", "3a", 0, 0, 0.7458], ["Sb", "3a", 0, 0, 0.9501], ["Se", "3a", 0, 0, 0.3484]], "relaxed_in": "r²SCAN+rVV10", "starting_structure": "a calculated one, made by putting other elements into a structure from the Materials Project or the Crystallography Open Database and relaxing it with the learned potential PET-OMat", "slab": {"atoms": 60, "thickness_A": 11.8, "surface_cell": {"a": 9.14, "b": 18.72, "gamma": 97.0}}}, "ground_state": {"method": "r²SCAN+rVV10", "program": "dft", "energy_above_hull_meV_per_atom": 18, "magnetic_order": "none"}, "notes_on_the_results": {"notes": ["The crystal has next to no gap, but the slab has one of 0.21 eV, and its Fermi level is taken at the middle of that. So its levels are unreliable, and aren't given as values.", "Relaxing forms new In–In bonds of 2.83 Å.", "It moves In atoms by up to 1.4 Å, so the values are of a face that has rearranged, and may no longer end as it was cut.", "Another cut of this face gives 0.64 J/m², as the mean of its two sides.", "Another cut of this face gives 0.66 J/m², as the mean of its two sides.", "The remaining notes are on the crystal's structure and ground state.", "In r²SCAN+rVV10, a gap as narrow as this crystal's is often half the real one, or less."]}, "run_times": {"this_property": ["The learned potential PET-OMat, first guess at the structure, which DFT may not use (10 atoms): 11 s on 4 vCPUs (AMD EPYC).", "The learned potential PET-OMat, screening and relaxations of candidate slabs, 3 runs (at most 112 atoms): from 24 s (1 face) to 6.3 min (14 faces) on 16 vCPUs (Intel Xeon), summing to 8.8 min.", "r²SCAN+rVV10 relaxation in a fixed cell, 6 runs (cell with vacuum): from 19 s (10 atoms, 64 k-points, 5 steps) to 6.8 min (60 atoms, 8 k-points, 8 steps) on 16 vCPUs (AMD EPYC), summing to 20 min.", "r²SCAN+rVV10 single point (50 atoms, 21 k-points, cell with vacuum): 7 s on one H100 GPU.", "r²SCAN+rVV10 single point, 3 runs (10 atoms): from 27 s (144 k-points, cell with vacuum) to 3.2 min (609 k-points) on 4 vCPUs (AMD EPYC), summing to 4.4 min.", "r²SCAN+rVV10 single point, 5 runs: from 35 s (10 atoms, 576 k-points) to 3.7 min (60 atoms, 18 k-points, cell with vacuum) on 16 vCPUs (AMD EPYC), summing to 13 min.", "r²SCAN+rVV10 single point with band energies, 4 runs (cell with vacuum): from 4.9 min to 5.7 min (both of those: 60 atoms, 18 k-points, bands at 10 k-points) on 16 vCPUs, summing to 21 min.", "Together these used 17 vCPU-hours and 7 s of an H100.", "These runs were for 6 cuts of its faces together."]}}